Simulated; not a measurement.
{"formula": "Y4RhGa12", "space_group": "Im-3m", "property": "plasma frequency and Fermi velocity", "method": {"name": "r²SCAN", "program": "The DFT code and BoltzTraP2 26.3.1", "known_error": "In our tests on 28 metals, its plasma frequencies missed the measured ones by 13% in the median and were mostly too high, most of all in the magnets Fe and FeSn, at 1.7 and 2.6 times the measured."}, "notes": ["BoltzTraP2 interpolated the bands from 195 irreducible k-points. The sums over the Fermi surface are at 300 K, without spin–orbit coupling. The plasma frequency is Drude's, unscreened. All electrons are taken to have one mean free path λ, which isn't calculated. Correlations that make electrons heavier are left out."], "structure": {"cell": {"a": 8.561}, "sites": [["Y", "8c", 0.25, 0.25, 0.25], ["Rh", "2a", 0, 0, 0], ["Ga", "12d", 0.25, 0, 0.5], ["Ga", "12e", 0.2925, 0, 0]], "relaxed_in": "r²SCAN", "starting_structure": "a calculated one from the Alexandria database"}, "values": {"plasma_frequency_eV": 3.99, "rms_fermi_velocity_1e5_m_per_s": 6.81, "resistivity_times_mean_free_path_1e-16_ohm_m2": 22.4}, "ground_state": {"method": "r²SCAN", "program": "dft", "energy_above_hull_meV_per_atom": 14, "magnetic_order": "none"}, "notes_on_the_results": {"notes": ["On their own k-mesh, these sums have 0.24 states per eV and atom at the Fermi level."]}, "run_times": {"this_property": ["r²SCAN single point with band energies (17 atoms, 6×6×6 k-mesh, bands at 20 k-points): 21 s on 4 vCPUs (AMD EPYC).", "r²SCAN single point with band energies, 6 runs (17 atoms, 6×6×6 k-mesh): from 8 s (bands at 35 k-points) to 33 s (bands at 320 k-points) on 16 vCPUs (AMD EPYC), summing to 2.1 min.", "BoltzTraP2, band interpolation and Boltzmann transport, 4 runs (17 atoms): from 5 s (5 bands, 20 irreducible k-points) to 8 s (6 bands, 84 irreducible k-points) on 4 vCPUs (AMD EPYC), summing to 27 s.", "Together these used 38 vCPU-minutes."]}}